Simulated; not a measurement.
{"material": "Ti2Ni2In", "space_group": "P4_2/mnm (136)", "method": "Plane-wave PAW DFT in our DFT code, on a perfect, fully ordered crystal, which may really be disordered, or stable only at another pressure or temperature. The main method, r²SCAN, relaxed it at 0 K within its space group, and searched its primitive cell for a lower electronic or magnetic state. Its Fermi surface is in r²SCAN, PBEsol, LAK (the meta-GGA of Lebeda, Aschebrock and Kümmel), HSE06 and r²SCAN with spin–orbit coupling, all from that structure and any moments, with no further search. Spin–orbit coupling is left out unless it's named. The interpolated bands were cut into sheets at a row of energies, for a thermal mean at 295 K, and Chambers's formula was summed over the electrons' semiclassical orbits on them, without magnetic breakdown. Except in any section on phonons, the scattering isn't calculated. Every state is assumed to have either the same mean free path λ or the same relaxation time, whose size then cancels from the weak-field Hall coefficient. In r²SCAN, PBEsol, LAK, HSE06 and r²SCAN with spin–orbit coupling the sheets are the program's coarser ones, since the run with the usual ones failed. The Hall tensors for assumed scattering in r²SCAN, PBEsol, LAK, HSE06 and r²SCAN with spin–orbit coupling, at 295 K, and any bands' parts of them, come instead from further runs, in which our own code summed the weak-field limit of Chambers's formula over the sheets' triangles, with no orbits. Those sheets were cut at the usual accuracy, though in PBEsol, LAK, HSE06 and r²SCAN with spin–orbit coupling without the program's optional refinement.", "definitions": "The Hall tensor R is that of E = (R B) × J, and is negative for electrons. Its mean is a third of its trace. The Hall density is 1/|eR|, from that mean, and counts the carriers only for a single round pocket. ρλ is the resistivity times an equal path, and its mean is that of the mean conductivity. The Hall mobility is the size of the mean R over the mean resistivity, so in an anisotropic metal it mixes directions. It's left out where the anisotropy is extreme, or puts it above the mobility for every choice of axes. The ballistic conductance is per area of the named plane. x lies along a, y in the plane of a and b, and z at right angles to both.", "tests": "Our tests, as shares of a Hall tensor's largest component (or of 0.5e-10 m³/C, if that is more), for assumed scattering: in the main method, finer meshes and sheets moved about 4,000 metals' tensors at 0 K by a median 0.3%, about one in 100 by over 10%, and the worst by 56%. Our own sum over the triangles stands in for the orbits where the usual sheets failed, where ρλ differs over tenfold between directions, or where the tensors at 0 and 295 K lie very far apart. In PBEsol, VASP with BoltzTraP2 repeated 131 cells of up to 8 atoms within a median 2.5% for equal paths and 5% for equal times, though a tenth were over about 20% off, and the worst 73%. The finer settings moved the mean transverse magnetoresistance at 100 T nm by a median 0.3% of itself and up to 20%, where it's over 0.001%. HSE06's k-mesh is twice as coarse as the others', and neither it nor the phonons' meshes were tested.", "lab_check": "Our Hall coefficients missed their lab check, which was fixed beforehand for equal paths. In 15 nonmagnetic compounds at room temperature, two of them silicides and none an aluminide, the main method's differed from the measured ones by a median 59%, with one sign wrong, and 5 of 14 elements' signs were wrong too. For equal times the compounds' differed by 57%, with no sign wrong. With the phonons' own scattering they differed by 39%, with no sign wrong, in the 14 that gave a value. Most of the measurements are of films or were read off figures, and three doubtful ones were left out. Other studies of three of our worst misses, which we looked for only afterwards, differ from those used by up to tenfold and lie nearer to ours, so these figures may overstate our errors up to twofold.", "doubts": ["Some of these results are doubtful; see the notes after them."], "with_the_phonons'_scattering": "Its phonons weren't calculated, so its stability is unchecked too.", "Hall_coefficient_at_295_K_for_assumed_scattering_1e-10_m3_C": {"r²SCAN": {"equal_mean_free_paths": {"field along a": 4.42, "field along c": 6.28, "mean": 5.04}, "equal_relaxation_times": {"field along a": 3.78, "field along c": 7.28, "mean": 4.95}}, "PBEsol": {"equal_mean_free_paths": {"field along a": 4.1, "field along c": 7.09, "mean": 5.09}, "equal_relaxation_times": {"field along a": 3.83, "field along c": 7.23, "mean": 4.97}}, "LAK": {"equal_mean_free_paths": {"field along a": 4.49, "field along c": 5.59, "mean": 4.86}, "equal_relaxation_times": {"field along a": 3.62, "field along c": 7.24, "mean": 4.83}}, "HSE06": {"equal_mean_free_paths": {"field along a": 4.48, "field along c": 8.93, "mean": 5.96}, "equal_relaxation_times": {"field along a": 3.5, "field along c": 8.84, "mean": 5.28}}, "r²SCAN with spin–orbit coupling": {"equal_mean_free_paths": {"field along a": 4.57, "field along c": 5.97, "mean": 5.04}, "equal_relaxation_times": {"field along a": 3.85, "field along c": 7.5, "mean": 5.07}}}, "its_mean_for_equal_paths": {"sign": "All 5 methods with a value have it positive, though they share that assumption.", "range_across_methods_1e-10_m3_C": 1.1, "as_percent_of_their_mean_size": 21.0}, "from_that_mean": {"r²SCAN": {"sign": "as of holes", "Hall_density_1e22_per_cm3": 1.24, "Hall_density_per_atom": 0.182, "Hall_mobility_for_each_nm_of_path_cm2_V_s": 3.13}, "PBEsol": {"sign": "as of holes", "Hall_density_1e22_per_cm3": 1.22, "Hall_density_per_atom": 0.18, "Hall_mobility_for_each_nm_of_path_cm2_V_s": 3.19}, "LAK": {"sign": "as of holes", "Hall_density_1e22_per_cm3": 1.28, "Hall_density_per_atom": 0.189, "Hall_mobility_for_each_nm_of_path_cm2_V_s": 3.02}, "HSE06": {"sign": "as of holes", "Hall_density_1e22_per_cm3": 1.05, "Hall_density_per_atom": 0.154, "Hall_mobility_for_each_nm_of_path_cm2_V_s": 3.67}, "r²SCAN with spin–orbit coupling": {"sign": "as of holes", "Hall_density_1e22_per_cm3": 1.24, "Hall_density_per_atom": 0.183, "Hall_mobility_for_each_nm_of_path_cm2_V_s": 3.08}}, "by_band_in_r²SCAN_for_equal_paths": {"about": "The bands near the Fermi level, upwards in energy, but for those with next to no part. Two that a screw axis sticks together on a face of the zone count as one.", "bands": [{"percent_of_the_conductivity": 0.0, "part_of_the_mean_Hall_coefficient_1e-10_m3_C": 0.017}, {"percent_of_the_conductivity": 16.2, "part_of_the_mean_Hall_coefficient_1e-10_m3_C": 2.62}, {"percent_of_the_conductivity": 45.2, "part_of_the_mean_Hall_coefficient_1e-10_m3_C": 2.1}, {"percent_of_the_conductivity": 38.6, "part_of_the_mean_Hall_coefficient_1e-10_m3_C": 0.309}]}, "magnetoresistance": {"about": "The rise of the resistivity in a field, in % and to no finer than 0.001, for equal paths. It depends only on the field times the path. A mean is over fields and currents along x, y and z. These values have no lab check.", "transverse_mean": {"r²SCAN": {"100 T nm": 2.1, "1000 T nm": 34.0}, "PBEsol": {"100 T nm": 2.3, "1000 T nm": 36.0}, "LAK": {"100 T nm": 2.0, "1000 T nm": 35.0}, "HSE06": {"100 T nm": 1.8, "1000 T nm": 28.0}, "r²SCAN with spin–orbit coupling": {"100 T nm": 2.7, "1000 T nm": 44.0}}, "longitudinal_mean": {"r²SCAN": {"100 T nm": 1.4, "1000 T nm": 19.0}, "PBEsol": {"100 T nm": 1.5, "1000 T nm": 20.0}, "LAK": {"100 T nm": 1.4, "1000 T nm": 19.0}, "HSE06": {"100 T nm": 1.2, "1000 T nm": 16.0}, "r²SCAN with spin–orbit coupling": {"100 T nm": 1.2, "1000 T nm": 18.0}}, "in_r²SCAN_at_100_T_nm": {"field along x": {"current along x": 2.0, "current along y": 3.7, "current along z": 1.8}, "field along y": {"current along x": 3.7, "current along y": 2.0, "current along z": 1.8}, "field along z": {"current along x": 0.91, "current along y": 0.91, "current along z": 0.25}}}, "Fermi_surface": {"r²SCAN": {"rho_lambda_1e-16_ohm_m2": {"along a": 27.0, "along c": 8.9, "mean": 16.1}, "mean_speed_1e5_m_s": 3.04, "ballistic_conductance_1e15_S_m2": {"(001)": 0.664, "(100)": 0.334, "(110)": 0.307, "(101)": 0.558, "(111)": 0.501}}, "PBEsol": {"rho_lambda_1e-16_ohm_m2": {"along a": 25.6, "along c": 9.13, "mean": 16.0}, "mean_speed_1e5_m_s": 2.77, "ballistic_conductance_1e15_S_m2": {"(001)": 0.656, "(100)": 0.35, "(110)": 0.322, "(101)": 0.555, "(111)": 0.499}}, "LAK": {"rho_lambda_1e-16_ohm_m2": {"along a": 28.2, "along c": 8.66, "mean": 16.1}, "mean_speed_1e5_m_s": 3.15, "ballistic_conductance_1e15_S_m2": {"(001)": 0.674, "(100)": 0.32, "(110)": 0.295, "(101)": 0.564, "(111)": 0.504}}, "HSE06": {"rho_lambda_1e-16_ohm_m2": {"along a": 27.5, "along c": 8.92, "mean": 16.2}, "mean_speed_1e5_m_s": 3.96, "ballistic_conductance_1e15_S_m2": {"(001)": 0.662, "(100)": 0.324, "(110)": 0.301, "(101)": 0.552, "(111)": 0.499}}, "r²SCAN with spin–orbit coupling": {"rho_lambda_1e-16_ohm_m2": {"along a": 28.0, "along c": 8.91, "mean": 16.3}, "mean_speed_1e5_m_s": 2.99, "ballistic_conductance_1e15_S_m2": {"(001)": 0.66, "(100)": 0.323, "(110)": 0.297, "(101)": 0.553, "(111)": 0.494}}}, "at_0_K": {"Hall_coefficient_1e-10_m3_C": {"r²SCAN": {"equal_mean_free_paths": {"field along a": 4.25, "field along c": 5.48, "mean": 4.66}, "equal_relaxation_times": {"field along a": 3.69, "field along c": 6.92, "mean": 4.76}}}, "largest_change_of_a_component_with_finer_meshes_and_sheets_in_r²SCAN": {"equal_mean_free_paths": {"1e-10_m3_C": 0.094, "percent_of_the_largest_component": 1.7}, "equal_relaxation_times": {"1e-10_m3_C": 0.056, "percent_of_the_largest_component": 0.8}}}, "copper_calculated_likewise": {"Hall_coefficient_at_295_K_1e-10_m3_C": {"with_the_phonons'_scattering": {"r²SCAN": -0.399, "PBEsol": -0.389, "RPBE": -0.477}, "equal_mean_free_paths": {"r²SCAN": -0.357, "PBEsol": -0.358, "LAK": -0.35, "HSE06": -0.375}, "equal_relaxation_times": {"r²SCAN": -0.452, "PBEsol": -0.453, "LAK": -0.444, "HSE06": -0.472}}, "transverse_magnetoresistance_at_100_T_nm_percent": {"r²SCAN": 0.027, "PBEsol": 0.027, "LAK": 0.027, "HSE06": 0.028}}, "structure_in_r²SCAN": {"conventional_cell": {"lengths_A": [6.8876, 6.8876, 6.2089], "angles_deg": [90.0, 90.0, 90.0]}, "primitive_vectors_A": [[6.8876, 0.0, 0.0], [0.0, 6.8876, 0.0], [0.0, 0.0, 6.2089]], "fractional_sites": [["Ti", 0.1513, 0.1513, 0.0], ["Ti", 0.8487, 0.8487, 0.0], ["Ti", 0.3487, 0.6513, 0.5], ["Ti", 0.6513, 0.3487, 0.5], ["Ti", 0.3238, 0.6762, 0.0], ["Ti", 0.6762, 0.3238, 0.0], ["Ti", 0.8238, 0.8238, 0.5], ["Ti", 0.1762, 0.1762, 0.5], ["Ni", 0.3733, 0.3733, 0.2179], ["Ni", 0.6267, 0.6267, 0.2179], ["Ni", 0.1267, 0.8733, 0.7179], ["Ni", 0.8733, 0.1267, 0.7179], ["Ni", 0.1267, 0.8733, 0.2821], ["Ni", 0.8733, 0.1267, 0.2821], ["Ni", 0.3733, 0.3733, 0.7821], ["Ni", 0.6267, 0.6267, 0.7821], ["In", 0.0, 0.5, 0.25], ["In", 0.0, 0.5, 0.75], ["In", 0.5, 0.0, 0.25], ["In", 0.5, 0.0, 0.75]]}, "notes_on_the_results": {"doubts": ["In HSE06 the program warned of a possible lower state, with a gap or unpaired spins, though true metals can get that warning too. None was searched for.", "In r²SCAN its ρλ differs 3-fold between directions, so a polycrystal's Hall coefficient can lie far from this mean."]}, "run_times": ["r²SCAN relaxation of the crystal, with a search for lower electronic states, in our DFT code (20 atoms): 310 s on 32 vCPUs (Intel Xeon).", "r²SCAN Fermi sheets at 295 K, with their orbits in a magnetic field, in our DFT code, in which at least one calculation stopped for want of memory: 246 s on 16 vCPUs (AMD EPYC 9755).", "r²SCAN Fermi sheets at 295 K, with their orbits in a magnetic field, in our DFT code (20 atoms): 73 s on 16 vCPUs (AMD EPYC).", "r²SCAN Fermi sheets at 0 K, with their orbits in a magnetic field, in our DFT code, 2 runs (20 atoms): 41 to 128 s each on 16 vCPUs (AMD EPYC 9R45, Intel Xeon).", "PBEsol Fermi sheets at 295 K, with their orbits in a magnetic field, in our DFT code, in which at least one calculation stopped for want of memory: 145 s on 16 vCPUs (AMD EPYC).", "PBEsol Fermi sheets at 295 K, with their orbits in a magnetic field, in our DFT code (20 atoms): 90 s on 16 vCPUs (Intel Xeon).", "LAK Fermi sheets at 295 K, with their orbits in a magnetic field, in our DFT code, in which at least one calculation stopped for want of memory: 268 s on 16 vCPUs (Intel Xeon).", "LAK Fermi sheets at 295 K, with their orbits in a magnetic field, in our DFT code (20 atoms): 109 s on 16 vCPUs (AMD EPYC).", "HSE06 Fermi sheets at 295 K, with their orbits in a magnetic field, in our DFT code, in which at least one calculation stopped for want of memory: 521 s on 16 vCPUs (AMD EPYC 9755).", "HSE06 Fermi sheets at 295 K, with their orbits in a magnetic field, in our DFT code (20 atoms): 196 s on 16 vCPUs (AMD EPYC 9755).", "r²SCAN with spin–orbit coupling Fermi sheets at 295 K, with their orbits in a magnetic field, in our DFT code, in which at least one calculation stopped for want of memory: 569 s on 16 vCPUs (Intel Xeon).", "r²SCAN with spin–orbit coupling Fermi sheets at 295 K, with their orbits in a magnetic field, in our DFT code (20 atoms): 166 s on 16 vCPUs (AMD EPYC).", "r²SCAN Fermi sheets at 295 K, for the sum over their triangles, in our DFT code (20 atoms): 513 s on 16 vCPUs (Intel Xeon).", "PBEsol Fermi sheets at 295 K, for the sum over their triangles, in our DFT code (20 atoms): 80 s on 16 vCPUs (Intel Xeon).", "LAK Fermi sheets at 295 K, for the sum over their triangles, in our DFT code (20 atoms): 116 s on 16 vCPUs (Intel Xeon).", "HSE06 Fermi sheets at 295 K, for the sum over their triangles, in our DFT code (20 atoms): 210 s on 16 vCPUs (Intel Xeon).", "r²SCAN with spin–orbit coupling Fermi sheets at 295 K, for the sum over their triangles, in our DFT code, in which at least one calculation stopped for want of memory: 214 s on 16 vCPUs (AMD EPYC).", "r²SCAN with spin–orbit coupling Fermi sheets at 295 K, for the sum over their triangles, in our DFT code (20 atoms): 237 s on 32 vCPUs (Intel Xeon)."]}